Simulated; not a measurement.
{"formula": "V3Cr3As2", "space_group": "R32", "property": "Bader charges", "method": {"name": "r²SCAN, with Bader's analysis of the density", "program": "our DFT code", "known_error": "In our tests on over 100 crystals, our DFT code's and VASP's mean charges of an element differed by 0.01 e in the median, and by about 0.3 e at most, in perchlorates, where our DFT code's match a calculation with all the electrons."}, "notes": ["A Bader charge is not an oxidation state: in a salt it's usually smaller, and in an alloy it also counts how the atoms share the space.", "Our own script averages the atoms' charges, and gives any maximum of the density on a bond between two like atoms of a non-metal or metalloid to those atoms.", "Electrons between the atoms, as in an electride, count as an atom's unless the density has a maximum there.", "The remaining notes are on the crystal's structure and ground state.", "r²SCAN puts the magnetic metals Cr, Fe and Co too low in energy beside many of their compounds, so one that has been made can seem unstable, most of all where that element is among its competing phases."], "caution": "The crystal's structure or ground state is in some doubt; see the notes after the results.", "structure": {"cell": {"a": 6.535, "c": 8.025}, "sites": [["V", "9d", 0.2489, 0, 0], ["Cr", "9e", 0.7484, 0, 0.5], ["As", "6c", 0, 0, 0.253]], "relaxed_in": "r²SCAN", "starting_structure": "a calculated one, made by putting other elements into a structure from the Materials Project or the Crystallography Open Database and relaxing it with the learned potential PET-OMat"}, "values": {"mean_charges_e": {"V": 0.7, "Cr": 0.19, "As": -1.34}, "mean_basin_volumes_Å3": {"V": 10.2, "Cr": 11.3, "As": 17.1}}, "ground_state": {"method": "r²SCAN", "program": "our DFT code", "energy_above_hull_meV_per_atom": 130, "magnetic_order": "ferrimagnetic"}, "notes_on_the_results": {"notes": ["The remaining notes are on the crystal's structure and ground state.", "DFT often gives a metal weak moments that the real one lacks, so this one's may not be real."]}, "run_times": {"this_property": ["Our DFT code, r²SCAN single point with Bader charges (8 atoms, 864 k-points, spin-polarised): 2.4 min on 4 vCPUs (AMD EPYC)."]}}